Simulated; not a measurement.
{"material": "amorphous SiO₂/largely crystalline HfO₂ with an oxide layer of 50% Na and 50% Tc, at 10.9×10¹⁴ cations/cm²", "family": "thinner and thicker dipole layers between amorphous silica and largely crystalline hafnia", "design": {"dopant": "Na", "codopant": "Tc", "share": 50, "cations": 12}, "added_cations_1e14_per_cm2": {"Na": 5.44, "Tc": 5.44}, "method": "Learned potentials made this structure. NEP89 quenched the two films, and PET-MAD relaxed them, and then, with every mass set to 25 u, melted the middle of the stack at 5000 K, held it at 3200 K for 4.5 ps, cooled it to 1400 K in 9 ps and then to 100 K, and relaxed it. r²SCAN at 500 eV (PAW, Γ point, dipole correction) then relaxed it for up to 12 steps, towards 0.12 eV/Å. Atoms tagged 0 stayed where the potentials put them, and those tagged 2 moved as one body. The undoped stacks' and crystalline oxides' values were calculated beforehand in the DFT code, with the same PAW files. A threshold shift is the vacuum step of a blank, which is the same stack with a layer of HfO₂, less this stack's. In trials with Tc alone, at eight cations a cell, no chain of bonds joined the silica to the hafnia in 8 of 11 cells. The shift of such a cell is that of two separate faces with the oxide between them, and not of a bonded gate stack. The blank's layer has as many cations as this one. What HSE06 adds to the blank is taken from a blank with eight. No cell was tested for whether bonds still join the silica to the hafnia.", "check_against_measurements": "At this dose the method failed its check. With La, Al and Y, mean shifts from the blank were 0.37 V off, where predicting no shift gives 0.29, though the three came out in the measured order. From the stack with no layer, which wasn't the check's zero, they were 0.20 V off. The measured values were interpolated or scaled from other doses, and the other elements and quantities are unchecked at this one. No measured shift was compared for Na. No measured shift was compared for Tc.", "limits": "There is no silicon channel, gate metal or fixed charge, and the layer was put at the interface by hand. The potentials have no explicit long-range electrostatics. PET-MAD's energies favour large dipoles more than r²SCAN's do, so it probably exaggerates differences between layers. The slab's free faces can set its gap. The melt's height is fixed by an assumed volume for each oxide, which the added thickness mostly repeats.", "note": "This is one small glass. Its step scatters from glass to glass by 0.6 to 1.2 V, depending on the layer, so only the mean of many is a prediction. A state's shares are as the DFT code divides it among the atoms, and another division would give other shares.", "zero_of_the_shifts": "The blank only adds HfO₂ to HfO₂, which should shift nothing, yet its vacuum step lies 0.41 ± 0.05 V from that of the stack with no layer, for an unknown cause. So the zero of these shifts is unsure by about that much, and those from the blank were mostly more negative than the measured ones.", "left_out_of_the_mean_because": "the gap was under 0.2 eV", "r2SCAN": {"vacuum_step_hafnia_less_silica_eV": -0.005, "slab_gap_eV": 0.06, "highest_filled_state_shares": {"O": 0.96, "Si": 0.0, "Hf": 0.04, "Tc": 0.0, "Na": 0.0}, "lowest_empty_state_shares": {"O": 0.5, "Si": 0.01, "Hf": 0.01, "Tc": 0.48, "Na": 0.01}, "threshold_shift_V": -1.448, "largest_force_left_eV_per_angstrom": 0.392, "dopants": {"Na": {"effective_coordination_number": 4.33, "oxygen_bond_angstrom": 2.368, "share_of_its_oxygens_on_Si": 0.17, "share_of_its_oxygens_on_Hf": 0.48}, "Tc": {"effective_coordination_number": 4.07, "oxygen_bond_angstrom": 1.73, "share_of_its_oxygens_on_Si": 0.08, "share_of_its_oxygens_on_Hf": 0.5}}, "Si_O_Si_bridges": 46, "oxygens_on_one_Si": 4, "O_O_bonds": 0}, "structure_from_the_learned_potentials": {"cell_angstrom": [10.5, 10.5, 32.0], "elements": "O Si O Si O O Si Si O Si O Si O O O O Si O O O O Si Si O O O Si O O O O O Si O O O O Si O O O O Si O O Si Si Si O O O Si O O Si O O O O O O Si Si O O O O O Si Si Si Si O O O O O Hf O Hf O Hf O O O O Hf O O O Hf O O O Hf Hf O O O O O Hf O O O Hf O O O O O Hf Hf Hf Hf Hf Hf O O Hf O O O O Hf Hf O Hf O O Hf O Hf O O O O Hf Hf Hf O O O O O Tc O Na O O Tc O Na Na O O Tc O O Na O O O O O O O O O O Na O Tc O O O Tc Na Tc O", "tags": "110001111000001110101000011001101010100010010100000011001001111111111100121211121111221212211211111221221222122112122122212212122222111122121211111111111111111111111111111111111111", "positions_angstrom": [[1.23, 8.512, 12.598], [6.468, 1.217, 10.329], [5.775, 4.204, 5.495], [0.482, 7.724, 6.138], [7.397, 4.171, 7.505], [2.976, 3.3, 9.735], [2.356, 9.514, 9.753], [2.895, 8.598, 12.543], [7.52, 1.082, 11.579], [7.151, 4.893, 6.058], [1.87, 5.605, 8.373], [2.647, 4.184, 8.384], [4.549, 8.046, 6.396], [10.038, 4.964, 7.369], [6.905, 2.583, 9.571], [9.174, 5.012, 12.195], [9.099, 6.033, 10.933], [0.224, 9.252, 5.594], [7.672, 5.644, 10.217], [6.677, 8.81, 7.509], [2.57, 0.645, 9.752], [1.114, 0.074, 6.046], [10.056, 5.0, 5.738], [2.691, 8.866, 8.299], [0.391, 0.531, 7.414], [3.724, 4.662, 11.971], [3.333, 1.877, 10.477], [0.072, 7.45, 7.714], [1.223, 1.496, 5.265], [10.274, 5.718, 9.872], [9.692, 10.134, 11.921], [8.544, 4.627, 5.234], [6.369, 6.563, 9.814], [0.797, 4.043, 5.258], [4.902, 1.435, 10.699], [3.434, 2.932, 5.549], [6.738, 10.404, 9.45], [5.918, 7.465, 7.027], [4.088, 4.281, 7.648], [10.306, 6.548, 5.256], [3.472, 7.095, 12.814], [8.363, 1.619, 7.599], [0.286, 5.98, 8.394], [9.76, 2.352, 12.083], [2.669, 10.062, 6.1], [2.622, 3.686, 12.56], [9.507, 0.617, 8.222], [7.537, 9.067, 8.854], [5.611, 6.534, 8.319], [2.092, 7.518, 6.086], [8.942, 9.605, 8.327], [4.738, 3.371, 6.452], [8.779, 4.936, 16.308], [9.641, 1.15, 9.771], [7.131, 2.637, 7.989], [1.788, 3.089, 7.511], [8.817, 7.747, 14.421], [5.706, 2.26, 7.222], [6.842, 6.506, 6.09], [9.808, 3.694, 14.347], [7.214, 7.966, 9.936], [9.169, 1.058, 11.333], [4.596, 5.991, 12.391], [5.568, 5.718, 13.603], [7.183, 8.008, 19.021], [5.262, 6.432, 10.953], [3.272, 8.94, 10.96], [0.629, 2.98, 16.427], [0.046, 8.797, 11.528], [10.082, 3.774, 12.784], [1.808, 2.898, 5.874], [3.081, 8.616, 6.734], [8.888, 8.901, 16.973], [1.945, 8.962, 26.762], [6.84, 5.283, 18.477], [5.445, 8.96, 26.758], [8.915, 4.96, 23.071], [2.653, 9.596, 19.114], [0.513, 5.289, 17.613], [3.696, 2.562, 26.324], [1.854, 5.288, 23.076], [3.648, 9.322, 22.315], [4.65, 5.052, 20.373], [5.194, 2.541, 18.993], [3.698, 4.032, 24.933], [7.197, 4.03, 24.942], [4.524, 1.89, 20.661], [1.954, 6.519, 26.707], [5.39, 2.098, 14.137], [0.195, 4.035, 24.946], [7.195, 2.558, 26.329], [8.607, 1.96, 21.984], [0.753, 1.294, 21.907], [8.945, 6.518, 26.714], [7.18, 8.817, 22.83], [0.312, 9.55, 22.311], [0.398, 2.489, 19.254], [3.499, 9.607, 13.597], [8.008, 1.578, 19.385], [1.949, 3.71, 26.754], [7.199, 1.305, 24.743], [7.038, 3.74, 22.668], [3.704, 6.56, 24.748], [0.188, 1.308, 24.748], [3.883, 7.471, 21.956], [5.448, 5.149, 25.23], [0.193, 9.28, 24.948], [7.198, 6.558, 24.752], [0.375, 3.839, 21.326], [3.694, 9.28, 24.942], [8.943, 3.709, 26.762], [0.049, 5.778, 22.161], [7.524, 6.105, 20.198], [3.697, 7.811, 26.335], [1.883, 2.18, 17.836], [0.195, 7.813, 26.342], [8.945, 5.15, 25.238], [10.387, 7.717, 22.247], [5.446, 1.266, 26.694], [7.195, 7.81, 26.338], [3.694, 1.305, 24.742], [5.442, 4.895, 23.047], [7.197, 9.277, 24.944], [5.447, 6.516, 26.708], [3.606, 5.546, 22.037], [0.194, 2.562, 26.332], [4.211, 10.365, 20.681], [5.446, 10.394, 25.225], [0.197, 6.561, 24.756], [8.943, 8.961, 26.766], [1.944, 10.397, 25.231], [5.443, 3.708, 26.755], [5.016, 4.533, 18.539], [7.044, 10.119, 21.079], [5.466, 9.738, 23.127], [3.957, 6.117, 17.776], [1.944, 1.27, 26.699], [8.944, 10.397, 25.232], [2.191, 5.946, 18.658], [1.948, 5.15, 25.232], [1.782, 9.317, 20.868], [8.941, 1.267, 26.705], [1.797, 7.918, 18.488], [1.969, 0.166, 17.594], [2.836, 3.861, 18.263], [4.328, 2.92, 15.15], [5.133, 4.027, 16.18], [8.834, 3.758, 18.91], [1.999, 5.806, 20.597], [5.885, 2.242, 22.004], [6.158, 8.81, 17.856], [9.754, 10.257, 20.474], [7.717, 5.661, 14.159], [9.966, 8.093, 18.926], [2.55, 1.477, 19.72], [2.019, 10.025, 23.213], [1.329, 2.484, 20.886], [4.496, 8.881, 18.406], [7.568, 10.198, 14.82], [5.664, 10.304, 13.442], [2.939, 3.084, 21.519], [7.015, 7.276, 21.728], [0.808, 9.116, 10.108], [6.626, 10.403, 17.665], [10.356, 10.037, 14.913], [9.464, 6.11, 20.27], [7.461, 4.27, 20.874], [9.476, 7.554, 11.416], [3.478, 1.798, 16.159], [2.801, 2.175, 12.001], [4.556, 6.56, 15.497], [6.151, 8.045, 16.331], [8.901, 9.224, 15.276], [2.96, 3.653, 14.216], [0.74, 5.74, 15.047], [1.117, 4.188, 12.43], [10.431, 4.621, 16.019], [2.093, 10.124, 15.279], [8.338, 0.75, 20.808], [8.869, 9.931, 23.027]]}, "structure_after_r2SCAN": {"cell_angstrom": [10.5, 10.5, 32.0], "elements": "O Si O Si O O Si Si O Si O Si O O O O Si O O O O Si Si O O O Si O O O O O Si O O O O Si O O O O Si O O Si Si Si O O O Si O O Si O O O O O O Si Si O O O O O Si Si Si Si O O O O O Hf O Hf O Hf O O O O Hf O O O Hf O O O Hf Hf O O O O O Hf O O O Hf O O O O O Hf Hf Hf Hf Hf Hf O O Hf O O O O Hf Hf O Hf O O Hf O Hf O O O O Hf Hf Hf O O O O O Tc O Na O O Tc O Na Na O O Tc O O Na O O O O O O O O O O Na O Tc O O O Tc Na Tc O", "tags": "110001111000001110101000011001101010100010010100000011001001111111111100121211121111221212211211111221221222122112122122212212122222111122121211111111111111111111111111111111111111", "positions_angstrom": [[1.187, 8.39, 12.544], [6.471, 1.219, 10.334], [5.775, 4.204, 5.495], [0.482, 7.724, 6.138], [7.397, 4.171, 7.505], [2.975, 3.293, 9.726], [2.341, 9.508, 9.752], [2.836, 8.567, 12.549], [7.549, 1.114, 11.557], [7.151, 4.893, 6.058], [1.87, 5.605, 8.373], [2.647, 4.184, 8.384], [4.549, 8.046, 6.396], [10.038, 4.964, 7.369], [6.9, 2.589, 9.567], [9.172, 4.914, 12.082], [9.087, 6.002, 10.894], [0.224, 9.252, 5.594], [7.667, 5.642, 10.164], [6.677, 8.81, 7.509], [2.564, 0.635, 9.724], [1.114, 0.074, 6.046], [10.056, 5.0, 5.738], [2.691, 8.866, 8.299], [0.391, 0.531, 7.414], [3.609, 4.65, 11.999], [3.33, 1.863, 10.453], [0.072, 7.45, 7.714], [1.223, 1.496, 5.265], [10.284, 5.702, 9.863], [9.673, 10.081, 11.891], [8.544, 4.627, 5.234], [6.354, 6.557, 9.811], [0.797, 4.043, 5.258], [4.898, 1.442, 10.672], [3.434, 2.932, 5.549], [6.75, 10.41, 9.447], [5.918, 7.465, 7.027], [4.088, 4.281, 7.648], [10.306, 6.548, 5.256], [3.5, 7.101, 12.799], [8.363, 1.619, 7.599], [0.286, 5.98, 8.394], [9.839, 2.267, 12.095], [2.669, 10.062, 6.1], [2.603, 3.602, 12.614], [9.507, 0.617, 8.222], [7.537, 9.067, 8.854], [5.611, 6.534, 8.319], [2.092, 7.518, 6.086], [8.942, 9.605, 8.327], [4.738, 3.371, 6.452], [8.431, 4.888, 16.291], [9.658, 1.143, 9.765], [7.131, 2.637, 7.989], [1.788, 3.089, 7.511], [8.346, 7.275, 14.464], [5.706, 2.26, 7.222], [6.842, 6.506, 6.09], [9.437, 3.713, 14.286], [7.174, 7.972, 9.936], [9.18, 1.02, 11.32], [4.556, 5.941, 12.378], [5.511, 5.601, 13.576], [6.285, 7.966, 18.842], [5.248, 6.356, 10.942], [3.236, 8.95, 10.982], [0.254, 2.951, 16.288], [0.02, 8.746, 11.49], [10.014, 3.708, 12.798], [1.808, 2.898, 5.874], [3.081, 8.616, 6.734], [8.65, 8.249, 17.092], [0.788, 8.79, 26.623], [6.274, 5.216, 18.33], [4.288, 8.787, 26.619], [7.744, 4.861, 22.913], [1.85, 9.502, 19.09], [0.18, 5.216, 17.593], [2.539, 2.39, 26.185], [0.771, 5.162, 22.979], [2.525, 9.108, 22.352], [3.502, 5.182, 20.094], [4.483, 2.262, 19.226], [2.541, 3.86, 24.794], [6.041, 3.858, 24.803], [3.611, 1.575, 20.756], [0.797, 6.346, 26.567], [5.162, 1.515, 14.504], [-0.962, 3.862, 24.806], [6.038, 2.385, 26.189], [7.536, 2.074, 21.788], [-0.141, 1.154, 21.645], [7.788, 6.346, 26.574], [6.066, 8.988, 22.582], [-0.816, 9.495, 22.048], [-0.304, 2.613, 19.133], [3.319, 9.57, 13.668], [7.176, 1.844, 19.132], [0.792, 3.538, 26.615], [6.043, 1.133, 24.603], [5.901, 3.746, 22.551], [2.547, 6.388, 24.608], [-0.969, 1.136, 24.608], [2.76, 7.309, 21.869], [4.291, 4.977, 25.091], [-0.964, 9.108, 24.809], [6.042, 6.386, 24.612], [-0.563, 3.686, 21.504], [2.537, 9.108, 24.802], [7.787, 3.537, 26.623], [-1.043, 5.677, 22.212], [6.678, 6.12, 20.08], [2.54, 7.639, 26.195], [1.25, 2.037, 17.82], [-0.962, 7.641, 26.202], [7.789, 4.978, 25.098], [9.333, 7.629, 22.028], [4.29, 1.094, 26.555], [6.039, 7.638, 26.199], [2.538, 1.133, 24.603], [4.281, 4.824, 22.912], [6.041, 9.105, 24.804], [4.29, 6.344, 26.568], [2.498, 5.383, 21.924], [-0.963, 2.39, 26.193], [3.167, 10.048, 20.675], [4.29, 10.222, 25.086], [-0.959, 6.388, 24.617], [7.787, 8.789, 26.627], [0.787, 10.225, 25.092], [4.286, 3.536, 26.615], [4.561, 4.256, 18.666], [5.882, 10.433, 20.833], [4.306, 9.756, 22.99], [3.634, 5.702, 17.558], [0.787, 1.098, 26.559], [7.787, 10.225, 25.092], [1.95, 5.697, 18.679], [0.792, 4.978, 25.093], [0.587, 9.185, 20.576], [7.785, 1.095, 26.566], [1.569, 7.664, 18.445], [1.218, 0.038, 17.527], [2.383, 3.579, 18.173], [4.057, 2.452, 15.35], [4.904, 3.443, 16.444], [8.315, 3.997, 18.579], [0.973, 5.577, 20.452], [4.814, 2.169, 22.139], [5.461, 8.933, 17.68], [8.626, 10.331, 20.286], [7.595, 5.154, 14.033], [9.849, 7.4, 19.242], [1.709, 1.33, 19.719], [0.834, 9.842, 23.052], [0.442, 2.495, 20.81], [3.826, 9.282, 18.134], [7.548, 9.858, 15.033], [5.506, 9.672, 14.038], [2.064, 3.008, 21.474], [6.111, 7.445, 21.494], [0.793, 9.094, 10.084], [6.247, 10.4, 17.487], [10.258, 9.217, 15.027], [8.55, 5.764, 20.276], [5.954, 4.386, 20.696], [9.439, 7.517, 11.39], [2.984, 1.462, 16.242], [2.77, 2.133, 11.972], [4.476, 6.156, 15.53], [5.451, 8.165, 16.149], [8.7, 8.65, 15.418], [3.06, 3.455, 14.251], [0.401, 5.725, 15.015], [1.091, 4.093, 12.669], [10.094, 4.623, 15.999], [1.888, 9.754, 15.411], [7.302, 0.936, 20.538], [7.779, 9.937, 22.83]]}, "run_times": ["melt and quench of 2 cells with the learned potential PET-MAD, 64 runs (180 atoms): 3,535 to 6,091 s each on 4 vCPUs (AMD EPYC).", "r²SCAN relaxation, 128 runs (180 atoms): 208 to 1,401 s each on 16 vCPUs (AMD EPYC, Intel Xeon).", "HSE06 single point (180 atoms): 2,008 s on 16 vCPUs (AMD EPYC)."]}